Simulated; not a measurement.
{"formula": "PtZn3", "space_group": "I4/mmm", "property": "electron–phonon coupling and superconductivity", "method": {"name": "Harmonic phonons and their coupling to the electrons by linear response in PBEsol, with spin–orbit coupling, and then the isotropic Eliashberg equations, with an assumed μ* of 0.13, the conventional value (arXiv:cond-mat/9604124), which we take at the phonons' root mean square energy", "program": "dft", "known_error": "In our tests on 11 heavy superconductors it gave 0.4 to 3.4 times the measured transition temperatures, and typically 0.8 times."}, "notes": ["The mesh of phonons stands for a supercell 11 Å wide. The electrons' smearing of 0.4 eV, with which the phonons were calculated, can hide a weak charge-density wave. For the sums over the Fermi surface, the phonons and their coupling were interpolated onto a much denser mesh.", "The anisotropic transition temperature is from equations that let the gap vary over the Fermi surface, and follow the density of states away from the Fermi level.", "A transition temperature of zero means that none was found down to 0.1 K.", "It's in PBEsol since we don't run r²SCAN's linear response with spin–orbit coupling."], "caution": "Some of these results are doubtful; see the notes after them.", "structure": {"cell": {"a": 3.74, "c": 7.966}, "sites": [["Pt", "2a", 0, 0, 0], ["Zn", "2b", 0, 0, 0.5], ["Zn", "4d", 0, 0.5, 0.25]], "relaxed_in": "r²SCAN", "starting_structure": "a calculated one from the Materials Project"}, "values": {"electron_phonon_coupling_lambda": 0.35, "lambda_by_the_element_that_moves": {"Pt": 0.18, "Zn": 0.17}, "three_lowest_branches_share_of_lambda_percent": 64, "most_strongly_coupled_share_of_the_zone_that_gives_half_of_lambda_percent": 37, "superconducting_temperature_K": 0.0, "superconducting_temperature_at_other_mu_star_K": {"0.10": 0.19, "0.16": 0}, "superconducting_temperature_anisotropic_K": 0.12, "sommerfeld_coefficient_with_phonon_enhancement_mJ_per_K2_per_mol_of_formula_units": 2.9, "states_of_both_spins_at_fermi_level_per_eV_per_atom": 0.23, "plasma_energy_eV": 6.3, "root_mean_square_fermi_speed_1e6_m_per_s": 0.96, "coupling_weighted_logarithmic_mean_phonon_energy_meV": 11, "coupling_weighted_root_mean_square_phonon_energy_meV": 13, "lambda_times_mean_square_phonon_energy_meV2": 63, "phonon_energy_below_which_half_of_lambda_lies_meV": 10, "highest_phonon_energy_meV": 27}, "ground_state": {"method": "r²SCAN", "program": "dft", "energy_above_hull_meV_per_atom": 0, "magnetic_order": "none"}, "notes_on_the_results": {"notes": ["The values aren't for the structure given, but for the one to which it relaxes again in PBEsol without spin–orbit coupling, where its volume is 1.3% smaller.", "With an eighth of the points on the mesh for the Fermi surface, λ comes out within 1%. The full mesh's density of states is within 3% of the converged one. The phonons' own mesh wasn't refined. The phonons were calculated directly at none of the wavevectors that would double the primitive cell, so an instability there could be missed.", "The remaining notes are on the crystal's structure and ground state.", "Learned potentials relaxed some other structures of this formula and put them higher, and DFT didn't calculate them, so one may still be lower."]}, "run_times": {"this_property": ["PBEsol single point (4 atoms, 147 k-points): 6 s on 4 vCPUs (Intel Xeon).", "PBEsol relaxation, 2 runs (4 atoms): 10 s (800 k-points, 5 steps) and 26 s (3,888 k-points, 6 steps) on 4 vCPUs (Intel Xeon).", "PBEsol+SOC DFPT electron–phonon coupling with its ground state, Boltzmann resistivity and Eliashberg equations (4 atoms, 9×9×9 k-mesh, 3×3×3 q-mesh, 22×22×22 fine k- and q-mesh): 57 min on 60 vCPUs (Intel Xeon).", "Together these used 57 vCPU-hours."]}}